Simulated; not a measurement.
{"formula": "C6H12CuN2O8", "space_group": "Fdd2", "property": "Bader charges", "method": {"name": "r²SCAN+rVV10, with Bader's analysis of the density", "program": "our DFT code", "known_error": "In our tests on over 100 crystals, our DFT code's and VASP's mean charges of an element differed by 0.01 e in the median, and by about 0.3 e at most, in perchlorates, where our DFT code's match a calculation with all the electrons."}, "notes": ["Sites are numbered by element in the order of the structure's list, and are given only where an element's atoms differ by 0.05 e or more.", "A Bader charge is not an oxidation state: in a salt it's usually smaller, and in an alloy it also counts how the atoms share the space.", "Our own script averages the atoms' charges, and gives any maximum of the density on a bond between two like atoms of a non-metal or metalloid to those atoms.", "The remaining notes are on the crystal's structure and ground state.", "r²SCAN binds monovalent Cu in oxides too weakly against divalent Cu and the metal, by about 0.1 eV for each Cu atom in our test against measurement. So it makes Cu₂O unstable against CuO and Cu, though the real one is stable.", "Without a U, the gap in r²SCAN+rVV10 of a compound with moments on an open d shell can be several times too narrow.", "r²SCAN+rVV10 can choose the wrong magnetic order, or give one to a crystal that really has none."], "caution": "The crystal's structure or ground state is in some doubt; see the notes after the results.", "values": {"mean_charges_e": {"N": -1.23, "H": 0.37, "Cu": 1.3, "C": 1.12, "O": -1.25}, "charges_of_unlike_sites_e": {"H1": 0.49, "H2": 0.11, "H3": 0.08, "H4": 0.53, "H5": 0.51, "H6": 0.51, "C1": -0.05, "C2": 1.71, "C3": 1.7}, "mean_basin_volumes_Å3": {"N": 16.2, "H": 3.5, "Cu": 9.3, "C": 6.2, "O": 15.6}}, "structure": {"cell": {"a": 13.39, "b": 16.293, "c": 9.045}, "sites": [["N", "16b", 0.0702, 0.1015, 0], ["H", "16b", -0.005, 0.0889, 0.0068], ["H", "16b", 0.0495, 0.2946, 0.9872], ["H", "16b", 0.0677, 0.2566, 0.4984], ["H", "16b", 0.0831, 0.1343, 0.9025], ["H", "16b", 0.0905, 0.1355, 0.0921], ["H", "16b", 0.1072, 0.0457, 1.0018], ["Cu", "8a", 0, 0, 0.4944], ["C", "16b", 0.0318, 0.1968, 0.4949], ["C", "16b", 0.0526, 0.1525, 0.6392], ["C", "16b", 0.0619, 0.1513, 0.3567], ["O", "16b", 0.037, 0.0758, 0.6506], ["O", "16b", 0.0365, 0.0773, 0.3383], ["O", "16b", 0.0826, 0.1946, 0.7462], ["O", "16b", 0.1112, 0.1894, 0.2592]], "relaxed_in": "r²SCAN+rVV10", "starting_structure": "a measured one from the Crystallography Open Database"}, "ground_state": {"method": "r²SCAN+rVV10", "program": "our DFT code", "energy_above_hull_meV_per_atom": 82, "magnetic_order": "ferromagnetic", "kind_of_order_is_decided_in_this_method": false}, "notes_on_the_results": {"notes": ["The remaining notes are on the crystal's structure and ground state.", "The magnetic order is undecided, since the lowest states are too close to rank with confidence."]}, "run_times": {"this_property": ["Our DFT code, r²SCAN+rVV10 single point with Bader charges (58 atoms, 128 k-points, spin-polarised): 2.1 min on 16 vCPUs (AMD EPYC)."]}}